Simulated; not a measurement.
{"material": "monolayer SnSe₂ on Ta₂Se", "family": "contacts to monolayer semiconductors", "design": {"channel": "SnSe2", "contact": "Ta2Se", "face": null}, "system": "monolayer SnSe₂ on Ta₂Se", "channel": "SnSe₂", "contact": "Ta₂Se", "contact_structure": "tetragonal", "contact_face": "(001)", "method": "One unstrained sheet on a slab of the contact, relaxed in r²SCAN+rVV10 by our DFT code, with 0.1 eV of Gaussian smearing, from a structure that the learned potential PET-MAD had chosen and relaxed. The free sheet's HSE06 band edges, with spin–orbit shifts from r²SCAN in VASP, are placed by the electrostatic potential at the sheet's innermost atoms. The values are the cells' weighted mean.", "check_against_measurements": {"summary": "Against published spectra of 18 monolayers on clean conductors (such as those of Bruix et al.), hole barriers were 0.20 eV off (root mean square, and 0.64 at worst), and the change from one channel to another 0.13 eV off, while three monolayer transistors' electron barriers (Xing et al. and Liu et al.) were 0.16 to 0.63 eV under the calculated ones. The change from one contact to another is much less sure: in those spectra it was 0.23 eV off, no better than predicting no change (0.20), and in devices, mostly of thicker flakes that were calculated as one sheet, it was 0.34 eV off against 0.42, a gain that rests on one laboratory's series, with only 5 of 14 large calculated changes measured at half their size or more. One more measured contact gave no result, as its relaxation didn't settle. A later comparison, with one spectrum each of MoSSe, WSSe, PtTe₂, phosphorene, arsenene and PbI₂ (such as that of Sakano et al.), was worse: their hole barriers were 0.38 eV off (0.73 for phosphorene), and a change of channel 0.41 eV, against 0.73 for predicting none. Beyond those, only the dichalcogenides of Mo and W, PtSe₂, InSe and GaSe were compared. The other properties, the metallic compounds and most of the other contacts weren't.", "properties": {"electron barrier": {"bar": "missed, with an error of 0.23 eV in a change of contact in spectra, against 0.20 for predicting no change, though it met the bar in devices and, over all the spectra, for a change of channel", "least_change_taken_as_resolved": "0.45 eV"}, "hole barrier": {"bar": "missed, with an error of 0.23 eV in a change of contact in spectra, against 0.20 for predicting no change, though it met the bar in devices and, over all the spectra, for a change of channel", "least_change_taken_as_resolved": "0.45 eV"}}, "failed": {"a barrier's change between two contacts, against spectra": "an error in a change of 0.23 eV, against a bar of 0.40 and 0.20 for predicting no change, though it beat that against devices"}}, "limits": "This is an ideal, clean and static contact to an undoped sheet, unlike a metal that is evaporated straight onto one. The free sheet's edges are moved rigidly, which leaves out the contact's screening of the gap and the mixing of their states. Barriers read from transistors can be far lower. Only pure Fe, Co and Ni have spin, and no charge density wave is looked for, though a contact's free top layer can relax into one. The sheet can shift one thin slab's work function by up to about 0.3 eV.", "definitions": "The electron barrier is the sheet's conduction edge less the Fermi level, and the hole barrier the Fermi level less its valence edge. The spacing is between the two facing planes of atoms. The work of separation parts the two without letting either relax.", "free_sheet": {"structure": "1T", "lattice_A": [3.816, 3.816], "ionisation_energy_eV": 6.482, "electron_affinity_eV": 5.047}, "values": {"electron_barrier_eV": 0.125, "hole_barrier_eV": 1.31, "work_function_of_slab_underside_eV": 3.747, "vacuum_level_change_on_adding_sheet_eV": 1.422, "rigid_work_of_separation_J_per_m2": 0.436, "spacing_between_outer_planes_A": 3.042}, "cells": [{"contact_thickness": "1 layer", "contact_strains": [0.0198, -0.0187], "area_A2": 113.51, "weight": 1, "values": {"electron_barrier_eV": 0.125, "hole_barrier_eV": 1.31, "work_function_of_slab_underside_eV": 3.747, "vacuum_level_change_on_adding_sheet_eV": 1.422, "rigid_work_of_separation_J_per_m2": 0.436, "spacing_between_outer_planes_A": 3.042}, "largest_force_eV_per_A": 0.01, "structure_from_learned_potential": {"cell_A": [[0.0, 6.61, 0.0], [-17.173, -3.305, 0.0], [0.0, 0.0, 27.496]], "symbols": ["Sn", "Se", "Se", "Sn", "Se", "Se", "Sn", "Se", "Se", "Sn", "Se", "Se", "Sn", "Se", "Se", "Sn", "Se", "Se", "Sn", "Se", "Se", "Sn", "Se", "Se", "Sn", "Se", "Se", "Se", "Se", "Se", "Se", "Se", "Se", "Se", "Se", "Se", "Se", "Ta", "Ta", "Ta", "Ta", "Ta", "Ta", "Ta", "Ta", "Ta", "Ta", "Ta", "Ta", "Ta", "Ta", "Ta", "Ta", "Ta", "Ta", "Ta", "Ta", "Ta", "Ta", "Ta", "Ta", "Ta", "Ta", "Ta", "Ta", "Ta", "Ta", "Ta", "Ta", "Ta", "Ta", "Ta", "Ta", "Ta", "Ta", "Ta", "Ta", "Se", "Se", "Se", "Se", "Se", "Se", "Se", "Se", "Se", "Se"], "positions_A": [[-31.318, 0.516, 18.927], [-31.321, 2.714, 20.495], [-29.408, 1.618, 17.325], [-27.504, 0.517, 18.927], [-27.506, 2.714, 20.496], [-25.601, 1.618, 17.325], [-29.414, 3.816, 18.933], [-29.415, 6.023, 20.494], [-27.506, 4.921, 17.349], [-23.69, 0.516, 18.927], [-23.691, 2.714, 20.495], [-21.791, 1.618, 17.329], [-25.595, 3.816, 18.933], [-25.597, 6.023, 20.494], [-23.685, 4.922, 17.345], [-19.875, 0.514, 18.928], [-19.876, 2.715, 20.494], [-17.975, 1.617, 17.335], [-21.778, 3.817, 18.931], [-21.78, 6.022, 20.493], [-19.863, 4.922, 17.338], [-16.058, 0.512, 18.93], [-16.06, 2.717, 20.493], [-14.154, 1.617, 17.344], [-17.96, 3.818, 18.928], [-17.963, 6.02, 20.494], [-16.046, 4.923, 17.33], [0.002, 0.003, 14.186], [-3.432, 0.002, 14.185], [-6.866, 0.001, 14.186], [-10.3, 0.0, 14.186], [-13.735, 0.001, 14.186], [0.004, 3.307, 14.185], [-3.43, 3.308, 14.186], [-6.865, 3.308, 14.187], [-10.3, 3.308, 14.19], [-13.736, 3.308, 14.187], [-15.455, 1.654, 12.974], [-1.717, 4.959, 12.97], [-5.152, 4.958, 12.968], [-8.586, -1.652, 12.968], [-12.019, -1.652, 12.968], [-15.453, -1.651, 12.968], [-1.715, 1.654, 12.97], [-5.15, 1.654, 12.973], [-8.585, 1.654, 12.976], [-12.02, 1.654, 12.976], [0.001, -0.0, 11.354], [-3.434, -0.001, 11.354], [-6.868, -0.002, 11.355], [-10.303, -0.002, 11.355], [-13.737, -0.002, 11.355], [0.001, 3.304, 11.354], [-3.433, 3.305, 11.354], [-6.868, 3.305, 11.355], [-10.303, 3.306, 11.356], [-13.738, 3.305, 11.355], [-15.456, 1.652, 9.82], [-1.717, 4.957, 9.82], [-5.152, 4.957, 9.82], [-8.586, -1.652, 9.82], [-12.021, -1.652, 9.82], [-15.456, -1.652, 9.82], [-1.717, 1.652, 9.82], [-5.152, 1.652, 9.82], [-8.586, 1.652, 9.82], [-12.021, 1.652, 9.82], [0.0, 0.0, 8.212], [-3.435, 0.0, 8.212], [-6.869, 0.0, 8.212], [-10.304, 0.0, 8.212], [-13.738, 0.0, 8.212], [0.0, 3.305, 8.212], [-3.435, 3.305, 8.212], [-6.869, 3.305, 8.212], [-10.304, 3.305, 8.212], [-13.738, 3.305, 8.212], [-15.456, 1.652, 7.0], [-1.717, 4.957, 7.0], [-5.152, 4.957, 7.0], [-8.586, -1.652, 7.0], [-12.021, -1.652, 7.0], [-15.456, -1.652, 7.0], [-1.717, 1.652, 7.0], [-5.152, 1.652, 7.0], [-8.586, 1.652, 7.0], [-12.021, 1.652, 7.0]]}, "structure_after_dft": {"cell_A": [[0.0, 6.61, 0.0], [-17.173, -3.305, 0.0], [0.0, 0.0, 27.496]], "symbols": ["Sn", "Se", "Se", "Sn", "Se", "Se", "Sn", "Se", "Se", "Sn", "Se", "Se", "Sn", "Se", "Se", "Sn", "Se", "Se", "Sn", "Se", "Se", "Sn", "Se", "Se", "Sn", "Se", "Se", "Se", "Se", "Se", "Se", "Se", "Se", "Se", "Se", "Se", "Se", "Ta", "Ta", "Ta", "Ta", "Ta", "Ta", "Ta", "Ta", "Ta", "Ta", "Ta", "Ta", "Ta", "Ta", "Ta", "Ta", "Ta", "Ta", "Ta", "Ta", "Ta", "Ta", "Ta", "Ta", "Ta", "Ta", "Ta", "Ta", "Ta", "Ta", "Ta", "Ta", "Ta", "Ta", "Ta", "Ta", "Ta", "Ta", "Ta", "Ta", "Se", "Se", "Se", "Se", "Se", "Se", "Se", "Se", "Se", "Se"], "positions_A": [[-31.316, 0.526, 18.864], [-31.319, 2.72, 20.439], [-29.404, 1.625, 17.253], [-27.503, 0.527, 18.862], [-27.503, 2.718, 20.439], [-25.601, 1.624, 17.252], [-29.413, 3.826, 18.87], [-29.411, 6.038, 20.434], [-27.504, 4.939, 17.282], [-23.69, 0.527, 18.863], [-23.686, 2.72, 20.439], [-21.795, 1.627, 17.259], [-25.593, 3.825, 18.871], [-25.595, 6.039, 20.434], [-23.674, 4.939, 17.279], [-19.875, 0.525, 18.867], [-19.87, 2.725, 20.438], [-17.983, 1.631, 17.27], [-21.774, 3.827, 18.87], [-21.779, 6.036, 20.436], [-19.851, 4.937, 17.272], [-16.058, 0.522, 18.87], [-16.054, 2.73, 20.436], [-14.161, 1.634, 17.278], [-17.958, 3.83, 18.868], [-17.962, 6.031, 20.438], [-16.037, 4.933, 17.261], [-0.001, -0.002, 14.226], [-3.436, -0.002, 14.224], [-6.87, -0.001, 14.223], [-10.304, -0.001, 14.223], [-13.737, -0.001, 14.223], [0.002, 3.303, 14.224], [-3.433, 3.302, 14.226], [-6.868, 3.302, 14.227], [-10.304, 3.302, 14.227], [-13.739, 3.302, 14.227], [-15.457, 1.651, 13.01], [-1.72, 4.955, 13.008], [-5.154, 4.954, 13.007], [-8.587, -1.657, 13.006], [-12.02, -1.657, 13.006], [-15.453, -1.656, 13.007], [-1.715, 1.65, 13.009], [-5.15, 1.651, 13.01], [-8.586, 1.652, 13.012], [-12.021, 1.652, 13.012], [-0.0, -0.001, 11.382], [-3.435, -0.001, 11.381], [-6.87, -0.001, 11.381], [-10.304, -0.001, 11.381], [-13.738, -0.001, 11.381], [0.0, 3.304, 11.381], [-3.434, 3.304, 11.382], [-6.869, 3.305, 11.382], [-10.304, 3.305, 11.382], [-13.739, 3.305, 11.382], [-15.456, 1.652, 9.857], [-1.717, 4.957, 9.857], [-5.152, 4.957, 9.857], [-8.586, -1.652, 9.857], [-12.021, -1.652, 9.857], [-15.456, -1.652, 9.857], [-1.717, 1.652, 9.857], [-5.152, 1.652, 9.857], [-8.586, 1.652, 9.857], [-12.021, 1.652, 9.857], [0.0, 0.0, 8.242], [-3.435, 0.0, 8.242], [-6.869, 0.0, 8.242], [-10.304, 0.0, 8.242], [-13.738, 0.0, 8.242], [0.0, 3.305, 8.242], [-3.435, 3.305, 8.242], [-6.869, 3.305, 8.242], [-10.304, 3.305, 8.242], [-13.738, 3.305, 8.242], [-15.456, 1.652, 7.014], [-1.717, 4.957, 7.014], [-5.152, 4.957, 7.014], [-8.586, -1.652, 7.014], [-12.021, -1.652, 7.014], [-15.456, -1.652, 7.014], [-1.717, 1.652, 7.014], [-5.152, 1.652, 7.014], [-8.586, 1.652, 7.014], [-12.021, 1.652, 7.014]]}}], "notes_on_the_results": {"notes": ["in the slab's own method the sheet's conduction edge lies at −0.06 eV from the Fermi level, so with 0.1 eV of smearing electrons enter that band and hold the Fermi level there; the electron barrier uses HSE06's edge with its spin–orbit shift, which lies at +0.19 eV from that one"]}, "run_times": ["starting structure from the learned potential PET-MAD (87 atoms): 40 s on 16 vCPUs (AMD EPYC).", "r²SCAN+rVV10 relaxation in our DFT code (87 atoms): 525 s on 16 vCPUs (AMD EPYC).", "r²SCAN+rVV10 single point in our DFT code (87 atoms): 232 s on 60 vCPUs (Intel Xeon).", "r²SCAN+rVV10 single points on the whole and its two parts in our DFT code (87 atoms): 265 s on 16 vCPUs (AMD EPYC)."]}